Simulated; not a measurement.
{"material": "amorphous TiO₂ on Ga₂AsSb", "family": "amorphous insulators on silicon, germanium and other cubic channels", "design": {"channel": "Ga2AsSb", "host": "Ti", "guest": null, "share": 0.4, "nitrogen": 0}, "what": "one periodic stack of amorphous TiO₂ and Ga₂AsSb(001), with two interfaces", "formula": "Ga48Ti48As20O108Sb20", "method": "A stack is periodic, with two abrupt interfaces on Ga₂AsSb(001), and has no native oxide, interlayer, hydrogen or fixed charge. Both of the channel's faces end in Ga. The insulator has just enough extra anions to take the electrons of the faces' cut bonds. The channel is an unstrained, ordered cell of eight atoms, and not a random alloy. The insulator was melted and quenched between the faces by the learned potential PET-MAD, with every mass set to 25 u, under restraints that keep the channel whole, its back bonds free of anions, the anions apart and the film unpolarised. Then r²SCAN relaxed it for up to about eight steps at one k-point, with the channel's inner planes held, and lined up the two sides by the potentials at their atoms. The insulator's edges are medians over 6 cells of the glass alone, which PET-MAD quenched and r²SCAN relaxed. They are from PBE0 with 1/ε∞ of exact exchange, in one snapshot of PET-MAD's zero-point and 300 K vibrations. The channel's edges are HSE06's at r²SCAN's lattice, with the valence edge raised as spin–orbit coupling raises r²SCAN's. The code is our DFT code, but for the channel's lattice and spin–orbit shift and the glass's ε∞, which are VASP's.", "check_against_measurements": {"summary": "This method failed its check, against internal photoemission from one group on 12 channels and photoemission from seven groups on silicon. Between channels, a change in the insulator's conduction edge over the channel's valence edge was 0.68 eV off (root mean square), where 0.5 was allowed and predicting no change gives 0.70. A change of insulator was 0.69 eV off for electrons, against 0.64, and 0.87 for holes, against 0.92. Without silica, both were about twice as far off as predicting no change. Against internal photoemission, the conduction edges of insulators other than silica lay 0.5 eV too low on silicon, on average, and 0.5 eV too high on germanium. Barriers for holes were 0.7 eV too high on average, and Al₂O₃'s and HfO₂'s on silicon 0.9 to 2.3 eV too high. Nine of the alloy channels weren't compared, SiGe among them. The channel's gap, which the barrier for electrons subtracts, is unchecked, as are the density, the permittivity and the bonds.", "properties": {}}, "caveats": ["The potential feels no long-range field, and it sets where the ions near the interface end up, and so the interface's dipole. Melting eight pairs again in r²SCAN moved their mean barriers by up to 0.7 eV, and the standard errors leave that out.", "A stack has a gap if r²SCAN gives it over 0.3 eV at its one k-point. The others are averaged in, and the mean is unsound if they are the majority.", "By our own rule, a cell is partly crystallised if its cations' strongest Bragg peak is over half a perfect crystal's. Glassy ones have 0.15 to 0.4 of it, and some lie between.", "The hybrid's gaps of these glasses can miss those of real films by about 2 eV either way. Silica's is 9.9 eV against a measured 8.9 (Afanas'ev and Stesmans, 2000)."], "this_stack": {"electron_barrier_ev": 1.129, "hole_barrier_ev": 3.126, "r2scan_gap_at_one_k_point_ev": 1.158}, "mean_of_all_stacks": {"electron_barrier_ev": 0.909, "hole_barrier_ev": 3.347, "percent_with_a_gap": 100.0}, "partly_crystallised": false, "strongest_bragg_peak_of_the_cations": 0.269, "mean_atom_of_the_channel_faces": {"bonds_to_insulator_anions": 2.125, "bonds_to_insulator_cations": 0.312, "bonds_along_the_face": 0.0, "share_with_under_four_bonds": 0.0}, "largest_force_left_ev_angstrom": 0.102, "quench_ps": 13.8, "structure_from_learned_potential": {"lattice_angstrom": [[11.814, 0.0, 0.0], [0.0, 11.814, 0.0], [0.0, 0.0, 32.276]], "sites_fractional": [["Ga", 0.0115, 0.0043, 0.4551], ["Ga", 0.2858, 0.2896, 0.4535], ["Ga", 0.0282, 0.5302, 0.4662], ["Ga", 0.2494, 0.7607, 0.4553], ["Ga", 0.4809, 0.9674, 0.4462], ["Ga", 0.7316, 0.2603, 0.4622], ["Ga", 0.5248, 0.5172, 0.4547], ["Ga", 0.7251, 0.7491, 0.4576], ["As", 0.1227, 0.3798, 0.4175], ["Sb", 0.3777, 0.1311, 0.4094], ["As", 0.1223, 0.8741, 0.4105], ["Sb", 0.3772, 0.6286, 0.4109], ["As", 0.6339, 0.3839, 0.4111], ["Sb", 0.8655, 0.1298, 0.4157], ["As", 0.6271, 0.8718, 0.4072], ["Sb", 0.8766, 0.6278, 0.4171], ["Ga", 0.0076, 0.2503, 0.3694], ["Ga", 0.2392, 0.0028, 0.3661], ["Ga", 0.0073, 0.747, 0.3669], ["Ga", 0.2394, 0.5002, 0.3683], ["Ga", 0.5158, 0.2557, 0.3662], ["Ga", 0.7434, 0.0041, 0.3657], ["Ga", 0.5078, 0.7475, 0.3644], ["Ga", 0.7479, 0.5056, 0.3667], ["As", 0.125, 0.125, 0.3203], ["Sb", 0.375, 0.375, 0.3203], ["As", 0.125, 0.625, 0.3203], ["Sb", 0.375, 0.875, 0.3203], ["As", 0.625, 0.125, 0.3203], ["Sb", 0.875, 0.375, 0.3203], ["As", 0.625, 0.625, 0.3203], ["Sb", 0.875, 0.875, 0.3203], ["Ga", 0.0087, 0.0, 0.2745], ["Ga", 0.2413, 0.25, 0.2745], ["Ga", 0.0087, 0.5, 0.2745], ["Ga", 0.2413, 0.75, 0.2745], ["Ga", 0.5087, 0.0, 0.2745], ["Ga", 0.7413, 0.25, 0.2745], ["Ga", 0.5087, 0.5, 0.2745], ["Ga", 0.7413, 0.75, 0.2745], ["As", 0.125, 0.375, 0.2288], ["Sb", 0.375, 0.125, 0.2288], ["As", 0.125, 0.875, 0.2288], ["Sb", 0.375, 0.625, 0.2288], ["As", 0.625, 0.375, 0.2288], ["Sb", 0.875, 0.125, 0.2288], ["As", 0.625, 0.875, 0.2288], ["Sb", 0.875, 0.625, 0.2288], ["Ga", 0.0087, 0.25, 0.183], ["Ga", 0.2413, 0.0, 0.183], ["Ga", 0.0087, 0.75, 0.183], ["Ga", 0.2413, 0.5, 0.183], ["Ga", 0.5087, 0.25, 0.183], ["Ga", 0.7413, 0.0, 0.183], ["Ga", 0.5087, 0.75, 0.183], ["Ga", 0.7413, 0.5, 0.183], ["As", 0.125, 0.125, 0.1373], ["Sb", 0.375, 0.375, 0.1373], ["As", 0.125, 0.625, 0.1373], ["Sb", 0.375, 0.875, 0.1373], ["As", 0.625, 0.125, 0.1373], ["Sb", 0.875, 0.375, 0.1373], ["As", 0.625, 0.625, 0.1373], ["Sb", 0.875, 0.875, 0.1373], ["Ga", 0.0143, 0.9978, 0.0926], ["Ga", 0.24, 0.2456, 0.0903], ["Ga", 0.0094, 0.5028, 0.0913], ["Ga", 0.2443, 0.7439, 0.0898], ["Ga", 0.5102, 0.0004, 0.0894], ["Ga", 0.7386, 0.2467, 0.0927], ["Ga", 0.5061, 0.5081, 0.0916], ["Ga", 0.7438, 0.7423, 0.0886], ["As", 0.1107, 0.3652, 0.0471], ["Sb", 0.3826, 0.132, 0.0428], ["As", 0.1241, 0.8717, 0.046], ["Sb", 0.3762, 0.6226, 0.0402], ["As", 0.6205, 0.3744, 0.0508], ["Sb", 0.8746, 0.1184, 0.0489], ["As", 0.6241, 0.8683, 0.0438], ["Sb", 0.877, 0.6123, 0.0403], ["Ga", 0.9742, 0.2569, 0.9983], ["Ga", 0.2715, 0.972, 0.0053], ["Ga", 0.9789, 0.7783, 0.9997], ["Ga", 0.2535, 0.4586, 0.0058], ["Ga", 0.4886, 0.2942, 0.9982], ["Ga", 0.7639, 0.9764, 0.0029], ["Ga", 0.4966, 0.7666, 0.9928], ["Ga", 0.7622, 0.442, 0.0016], ["Ti", 0.8238, 0.9456, 0.5318], ["O", 0.6862, 0.0025, 0.7209], ["Ti", 0.4041, 0.4428, 0.707], ["Ti", 0.1112, 0.0843, 0.9239], ["O", 0.062, 0.1894, 0.9595], ["Ti", 0.4356, 0.6491, 0.8985], ["O", 0.2743, 0.0263, 0.5371], ["O", 0.6624, 0.808, 0.8279], ["O", 0.8394, 0.4089, 0.5831], ["Ti", 0.1577, 0.641, 0.7248], ["O", 0.3923, 0.8852, 0.9842], ["Ti", 0.5592, 0.7077, 0.8143], ["Ti", 0.362, 0.9088, 0.9234], ["O", 0.4425, 0.5273, 0.9313], ["Ti", 0.9202, 0.8535, 0.9195], ["O", 0.4912, 0.8753, 0.7051], ["O", 0.8205, 0.3036, 0.5061], ["O", 0.478, 0.4365, 0.6527], ["O", 0.5797, 0.9651, 0.6376], ["O", 0.2611, 0.7703, 0.5182], ["O", 0.8161, 0.9125, 0.6723], ["O", 0.3286, 0.9151, 0.786], ["O", 0.2975, 0.5532, 0.8746], ["Ti", 0.3879, 0.4148, 0.5231], ["O", 0.3652, 0.8734, 0.4651], ["Ti", 0.6797, 0.0868, 0.7748], ["O", 0.1472, 0.6602, 0.6683], ["O", 0.096, 0.0434, 0.5953], ["Ti", 0.8348, 0.7911, 0.6289], ["O", 0.0215, 0.5326, 0.5263], ["Ti", 0.0906, 0.406, 0.7727], ["O", 0.1409, 0.641, 0.474], ["O", 0.5956, 0.2762, 0.9571], ["O", 0.4334, 0.8622, 0.5719], ["O", 0.691, 0.5218, 0.9616], ["Ti", 0.4572, 0.946, 0.7572], ["O", 0.7003, 0.5506, 0.6728], ["O", 0.9367, 0.1962, 0.5858], ["Ti", 0.5828, 0.8561, 0.5891], ["O", 0.5045, 0.5687, 0.7194], ["Ti", 0.6076, 0.106, 0.616], ["O", 0.6799, 0.1964, 0.5702], ["O", 0.1407, 0.1474, 0.874], ["O", 0.4162, 0.3329, 0.5736], ["O", 0.8373, 0.5867, 0.7375], ["O", 0.7631, 0.3642, 0.8103], ["Ti", 0.6822, 0.6201, 0.9213], ["O", 0.5974, 0.369, 0.8567], ["Ti", 0.3127, 0.4459, 0.9227], ["Ti", 0.6349, 0.6011, 0.5366], ["Ti", 0.811, 0.0765, 0.689], ["O", 0.4926, 0.7588, 0.7673], ["Ti", 0.8128, 0.3332, 0.7482], ["O", 0.5712, 0.9827, 0.7913], ["O", 0.0294, 0.7252, 0.7379], ["O", 0.8631, 0.3785, 0.6957], ["O", 0.7679, 0.1118, 0.8179], ["O", 0.4767, 0.6914, 0.6557], ["O", 0.428, 0.0943, 0.7411], ["O", 0.6788, 0.4121, 0.7382], ["O", 0.2867, 0.1945, 0.6093], ["O", 0.9478, 0.3688, 0.7743], ["O", 0.6358, 0.1385, 0.8874], ["O", 0.2656, 0.5051, 0.709], ["Ti", 0.9025, 0.5427, 0.5661], ["Ti", 0.8767, 0.7382, 0.7318], ["Ti", 0.0838, 0.2048, 0.6019], ["O", 0.7852, 0.5726, 0.5326], ["Ti", 0.1716, 0.5844, 0.8394], ["Ti", 0.7029, 0.2455, 0.8449], ["O", 0.8658, 0.9261, 0.5906], ["O", 0.0531, 0.4932, 0.7106], ["O", 0.1296, 0.6732, 0.5818], ["O", 0.8127, 0.7027, 0.9187], ["Ti", 0.8175, 0.8198, 0.8281], ["O", 0.9746, 0.5308, 0.6301], ["O", 0.5139, 0.1999, 0.6448], ["O", 0.8316, 0.6621, 0.8238], ["O", 0.8309, 0.3109, 0.9772], ["Ti", 0.1197, 0.0697, 0.5278], ["O", 0.4231, 0.7409, 0.8447], ["Ti", 0.5683, 0.5687, 0.6433], ["O", 0.7938, 0.8303, 0.4995], ["O", 0.4239, 0.352, 0.7505], ["O", 0.5984, 0.2002, 0.4841], ["O", 0.2997, 0.3134, 0.8939], ["O", 0.2924, 0.7216, 0.7263], ["O", 0.8602, 0.8742, 0.9791], ["Ti", 0.3016, 0.8366, 0.8326], ["Ti", 0.1802, 0.6324, 0.5315], ["O", 0.7359, 0.1358, 0.6477], ["O", 0.1361, 0.2134, 0.5484], ["O", 0.6203, 0.7462, 0.5518], ["O", 0.2825, 0.5205, 0.5374], ["O", 0.4844, 0.1147, 0.5671], ["O", 0.0384, 0.5653, 0.8653], ["Ti", 0.68, 0.4807, 0.8377], ["O", 0.7628, 0.0661, 0.5071], ["O", 0.3437, 0.7574, 0.921], ["Ti", 0.44, 0.2145, 0.7749], ["Ti", 0.6542, 0.8732, 0.6872], ["O", 0.0239, 0.7669, 0.9456], ["O", 0.3392, 0.1992, 0.8159], ["O", 0.2377, 0.007, 0.9495], ["Ti", 0.8983, 0.6295, 0.8723], ["O", 0.7938, 0.18, 0.7368], ["Ti", 0.7217, 0.221, 0.9372], ["O", 0.186, 0.7342, 0.8331], ["O", 0.6633, 0.9687, 0.5645], ["O", 0.5251, 0.4887, 0.514], ["Ti", 0.3444, 0.1752, 0.5582], ["Ti", 0.3652, 0.8994, 0.5246], ["O", 0.7787, 0.5209, 0.8815], ["Ti", 0.4076, 0.2977, 0.6305], ["O", 0.3785, 0.4155, 0.4646], ["O", 0.0996, 0.3125, 0.6424], ["O", 0.6287, 0.5765, 0.7918], ["O", 0.9956, 0.9888, 0.9173], ["O", 0.3612, 0.3644, 0.9792], ["O", 0.5045, 0.9865, 0.503], ["O", 0.0199, 0.8398, 0.6375], ["O", 0.9431, 0.7921, 0.8658], ["O", 0.7737, 0.9177, 0.8842], ["O", 0.6812, 0.7781, 0.6314], ["Ti", 0.9805, 0.9809, 0.6252], ["Ti", 0.6547, 0.996, 0.9049], ["O", 0.6238, 0.6406, 0.476], ["O", 0.1984, 0.4944, 0.9538], ["Ti", 0.0474, 0.6805, 0.6289], ["O", 0.1537, 0.3697, 0.8237], ["O", 0.959, 0.0795, 0.6684], ["O", 0.9834, 0.9796, 0.5147], ["O", 0.8939, 0.6949, 0.6723], ["O", 0.8933, 0.6924, 0.5904], ["O", 0.5105, 0.9428, 0.9124], ["O", 0.5821, 0.6113, 0.8702], ["O", 0.7188, 0.0592, 0.9548], ["O", 0.151, 0.557, 0.7811], ["O", 0.2908, 0.9384, 0.8733], ["Ti", 0.165, 0.3771, 0.6879], ["Ti", 0.4392, 0.7221, 0.7117], ["Ti", 0.6716, 0.5595, 0.7311], ["O", 0.3138, 0.3237, 0.6762], ["O", 0.5604, 0.7152, 0.9426], ["Ti", 0.9095, 0.5171, 0.6829], ["O", 0.5963, 0.5511, 0.5899], ["O", 0.3218, 0.2611, 0.5098], ["O", 0.79, 0.2759, 0.8911], ["O", 0.1498, 0.3032, 0.7353], ["Ti", 0.8161, 0.272, 0.5604], ["O", 0.8533, 0.8474, 0.7747], ["Ti", 0.6093, 0.0978, 0.5241], ["O", 0.5915, 0.209, 0.7916], ["O", 0.6945, 0.7524, 0.7178], ["O", 0.1304, 0.0979, 0.4743], ["Ti", 0.2303, 0.2543, 0.8504]]}, "structure_after_r2scan": {"lattice_angstrom": [[11.814, 0.0, 0.0], [0.0, 11.814, 0.0], [0.0, 0.0, 32.276]], "sites_fractional": [["Ga", 0.0128, 0.0155, 0.4554], ["Ga", 0.2817, 0.2832, 0.4547], ["Ga", 0.0308, 0.5297, 0.4623], ["Ga", 0.2444, 0.7624, 0.4543], ["Ga", 0.4774, 0.9635, 0.446], ["Ga", 0.7273, 0.2619, 0.4593], ["Ga", 0.5142, 0.5132, 0.4548], ["Ga", 0.7214, 0.7448, 0.4569], ["As", 0.1249, 0.3797, 0.4166], ["Sb", 0.3778, 0.1297, 0.4099], ["As", 0.1188, 0.8804, 0.411], ["Sb", 0.3744, 0.6309, 0.4105], ["As", 0.629, 0.387, 0.4103], ["Sb", 0.8643, 0.1325, 0.4149], ["As", 0.6256, 0.871, 0.4072], ["Sb", 0.8748, 0.6272, 0.4165], ["Ga", 0.0076, 0.2507, 0.3688], ["Ga", 0.2398, 0.0036, 0.366], ["Ga", 0.0063, 0.7484, 0.3671], ["Ga", 0.2404, 0.5005, 0.3676], ["Ga", 0.5146, 0.2547, 0.366], ["Ga", 0.7431, 0.0036, 0.3658], ["Ga", 0.508, 0.7473, 0.3639], ["Ga", 0.7472, 0.5056, 0.3661], ["As", 0.125, 0.125, 0.3203], ["Sb", 0.375, 0.375, 0.3203], ["As", 0.125, 0.625, 0.3203], ["Sb", 0.375, 0.875, 0.3203], ["As", 0.625, 0.125, 0.3203], ["Sb", 0.875, 0.375, 0.3203], ["As", 0.625, 0.625, 0.3203], ["Sb", 0.875, 0.875, 0.3203], ["Ga", 0.0087, 0.0, 0.2745], ["Ga", 0.2413, 0.25, 0.2745], ["Ga", 0.0087, 0.5, 0.2745], ["Ga", 0.2413, 0.75, 0.2745], ["Ga", 0.5087, 0.0, 0.2745], ["Ga", 0.7413, 0.25, 0.2745], ["Ga", 0.5087, 0.5, 0.2745], ["Ga", 0.7413, 0.75, 0.2745], ["As", 0.125, 0.375, 0.2288], ["Sb", 0.375, 0.125, 0.2288], ["As", 0.125, 0.875, 0.2288], ["Sb", 0.375, 0.625, 0.2288], ["As", 0.625, 0.375, 0.2288], ["Sb", 0.875, 0.125, 0.2288], ["As", 0.625, 0.875, 0.2288], ["Sb", 0.875, 0.625, 0.2288], ["Ga", 0.0087, 0.25, 0.183], ["Ga", 0.2413, 0.0, 0.183], ["Ga", 0.0087, 0.75, 0.183], ["Ga", 0.2413, 0.5, 0.183], ["Ga", 0.5087, 0.25, 0.183], ["Ga", 0.7413, 0.0, 0.183], ["Ga", 0.5087, 0.75, 0.183], ["Ga", 0.7413, 0.5, 0.183], ["As", 0.125, 0.125, 0.1373], ["Sb", 0.375, 0.375, 0.1373], ["As", 0.125, 0.625, 0.1373], ["Sb", 0.375, 0.875, 0.1373], ["As", 0.625, 0.125, 0.1373], ["Sb", 0.875, 0.375, 0.1373], ["As", 0.625, 0.625, 0.1373], ["Sb", 0.875, 0.875, 0.1373], ["Ga", 0.014, 0.9978, 0.093], ["Ga", 0.2433, 0.243, 0.0911], ["Ga", 0.0102, 0.5026, 0.0922], ["Ga", 0.2449, 0.7427, 0.0901], ["Ga", 0.5106, 0.0005, 0.0898], ["Ga", 0.7396, 0.2457, 0.0932], ["Ga", 0.5059, 0.5078, 0.092], ["Ga", 0.7433, 0.7432, 0.0893], ["As", 0.1151, 0.3652, 0.0485], ["Sb", 0.3843, 0.1305, 0.0421], ["As", 0.1233, 0.8711, 0.0464], ["Sb", 0.3762, 0.6206, 0.0399], ["As", 0.621, 0.3738, 0.0512], ["Sb", 0.8748, 0.1178, 0.0484], ["As", 0.6241, 0.8681, 0.0432], ["Sb", 0.8787, 0.6152, 0.0416], ["Ga", 0.9846, 0.2575, 0.0013], ["Ga", 0.2715, 0.9689, 0.0065], ["Ga", 0.9791, 0.7786, 0.0005], ["Ga", 0.2561, 0.4562, 0.0059], ["Ga", 0.4914, 0.2924, 0.9984], ["Ga", 0.7634, 0.9762, 0.0022], ["Ga", 0.4978, 0.7629, 0.9931], ["Ga", 0.7646, 0.45, 0.0047], ["Ti", 0.824, 0.9438, 0.5289], ["O", 0.6967, 0.0127, 0.7141], ["Ti", 0.4025, 0.4347, 0.7084], ["Ti", 0.1138, 0.0823, 0.9258], ["O", 0.0659, 0.1909, 0.9602], ["Ti", 0.4367, 0.6439, 0.8996], ["O", 0.2719, 0.0239, 0.5371], ["O", 0.6623, 0.7985, 0.831], ["O", 0.8351, 0.4201, 0.5811], ["Ti", 0.159, 0.6356, 0.7276], ["O", 0.3887, 0.8775, 0.9853], ["Ti", 0.5639, 0.696, 0.816], ["Ti", 0.3669, 0.9082, 0.9254], ["O", 0.4396, 0.5238, 0.9331], ["Ti", 0.9225, 0.8519, 0.921], ["O", 0.501, 0.8674, 0.7047], ["O", 0.8128, 0.3121, 0.5036], ["O", 0.4764, 0.4338, 0.6544], ["O", 0.5808, 0.9712, 0.636], ["O", 0.2546, 0.7702, 0.5197], ["O", 0.8329, 0.9281, 0.6642], ["O", 0.3427, 0.903, 0.7884], ["O", 0.2979, 0.5488, 0.8757], ["Ti", 0.3832, 0.4111, 0.5237], ["O", 0.3629, 0.8691, 0.4661], ["Ti", 0.694, 0.0825, 0.7715], ["O", 0.1516, 0.6553, 0.6711], ["O", 0.078, 0.0288, 0.591], ["Ti", 0.8351, 0.7776, 0.6314], ["O", 0.019, 0.5323, 0.5219], ["Ti", 0.0975, 0.3986, 0.7758], ["O", 0.1398, 0.6432, 0.4723], ["O", 0.601, 0.27, 0.9579], ["O", 0.4354, 0.8637, 0.5719], ["O", 0.6921, 0.5146, 0.9612], ["Ti", 0.4676, 0.936, 0.7574], ["O", 0.6937, 0.5493, 0.6756], ["O", 0.9295, 0.2064, 0.5793], ["Ti", 0.5851, 0.8608, 0.5881], ["O", 0.502, 0.5585, 0.7238], ["Ti", 0.6069, 0.1117, 0.6128], ["O", 0.6767, 0.201, 0.5666], ["O", 0.1464, 0.1372, 0.8749], ["O", 0.4041, 0.3332, 0.5759], ["O", 0.8285, 0.5818, 0.7413], ["O", 0.7635, 0.353, 0.8114], ["Ti", 0.6819, 0.6135, 0.9213], ["O", 0.596, 0.3526, 0.8571], ["Ti", 0.3122, 0.4391, 0.9234], ["Ti", 0.6295, 0.6028, 0.5351], ["Ti", 0.8217, 0.0864, 0.6823], ["O", 0.5076, 0.7492, 0.7668], ["Ti", 0.8202, 0.3245, 0.7515], ["O", 0.5918, 0.9696, 0.786], ["O", 0.0287, 0.7147, 0.7401], ["O", 0.8683, 0.3757, 0.6995], ["O", 0.7792, 0.1091, 0.8149], ["O", 0.4765, 0.6808, 0.658], ["O", 0.431, 0.0816, 0.741], ["O", 0.6779, 0.3935, 0.7385], ["O", 0.3041, 0.1765, 0.6147], ["O", 0.9533, 0.3629, 0.7777], ["O", 0.6138, 0.1091, 0.8726], ["O", 0.2652, 0.4982, 0.7116], ["Ti", 0.8956, 0.5463, 0.5589], ["Ti", 0.8717, 0.7329, 0.7373], ["Ti", 0.0553, 0.1894, 0.6092], ["O", 0.7811, 0.5783, 0.5257], ["Ti", 0.174, 0.5901, 0.842], ["Ti", 0.6949, 0.2263, 0.8459], ["O", 0.8684, 0.9055, 0.5861], ["O", 0.0579, 0.4892, 0.7166], ["O", 0.1216, 0.6566, 0.5819], ["O", 0.8119, 0.6968, 0.9184], ["Ti", 0.818, 0.8204, 0.8313], ["O", 0.9846, 0.5198, 0.6388], ["O", 0.5245, 0.2046, 0.6449], ["O", 0.8351, 0.6626, 0.8241], ["O", 0.8395, 0.3191, 0.98], ["Ti", 0.1181, 0.0735, 0.5309], ["O", 0.4259, 0.7292, 0.8437], ["Ti", 0.5674, 0.5612, 0.643], ["O", 0.7942, 0.8267, 0.498], ["O", 0.4238, 0.3387, 0.7506], ["O", 0.5951, 0.2021, 0.4822], ["O", 0.3066, 0.3057, 0.8942], ["O", 0.2971, 0.7148, 0.7294], ["O", 0.859, 0.8724, 0.9787], ["Ti", 0.3093, 0.834, 0.8362], ["Ti", 0.1758, 0.6307, 0.5304], ["O", 0.7425, 0.1448, 0.6429], ["O", 0.1455, 0.204, 0.5587], ["O", 0.6208, 0.7469, 0.5519], ["O", 0.2784, 0.5196, 0.5352], ["O", 0.4842, 0.1163, 0.5665], ["O", 0.0395, 0.5624, 0.8663], ["Ti", 0.6815, 0.4647, 0.8391], ["O", 0.755, 0.0599, 0.5026], ["O", 0.344, 0.7581, 0.9183], ["Ti", 0.445, 0.2019, 0.7745], ["Ti", 0.6545, 0.8832, 0.6851], ["O", 0.0248, 0.7634, 0.9465], ["O", 0.3505, 0.1843, 0.8172], ["O", 0.239, 0.0038, 0.9503], ["Ti", 0.8986, 0.6261, 0.8727], ["O", 0.8108, 0.1754, 0.7348], ["Ti", 0.7389, 0.2278, 0.9464], ["O", 0.1861, 0.7397, 0.8361], ["O", 0.6653, 0.9727, 0.5637], ["O", 0.5203, 0.4875, 0.5148], ["Ti", 0.3383, 0.172, 0.5607], ["Ti", 0.3606, 0.896, 0.5252], ["O", 0.7808, 0.5136, 0.881], ["Ti", 0.4054, 0.2906, 0.6316], ["O", 0.3783, 0.4086, 0.4651], ["O", 0.0974, 0.3019, 0.6449], ["O", 0.6322, 0.5624, 0.794], ["O", 0.998, 0.9868, 0.9191], ["O", 0.3625, 0.3606, 0.9793], ["O", 0.5013, 0.9855, 0.5026], ["O", 0.0207, 0.8246, 0.6369], ["O", 0.9451, 0.7889, 0.8673], ["O", 0.7766, 0.9152, 0.8848], ["O", 0.681, 0.7836, 0.6321], ["Ti", 0.9717, 0.9614, 0.6233], ["Ti", 0.6554, 0.9955, 0.9044], ["O", 0.6127, 0.6426, 0.4756], ["O", 0.196, 0.485, 0.9538], ["Ti", 0.0501, 0.6657, 0.6313], ["O", 0.1606, 0.3501, 0.8243], ["O", 0.9692, 0.0998, 0.6554], ["O", 0.9797, 0.9832, 0.513], ["O", 0.8938, 0.6905, 0.6757], ["O", 0.8881, 0.6747, 0.5938], ["O", 0.5189, 0.9347, 0.9185], ["O", 0.5803, 0.6, 0.8715], ["O", 0.7216, 0.0649, 0.9538], ["O", 0.1585, 0.5502, 0.7855], ["O", 0.3085, 0.9449, 0.8738], ["Ti", 0.1633, 0.3716, 0.6897], ["Ti", 0.4425, 0.7114, 0.7137], ["Ti", 0.6675, 0.5381, 0.7333], ["O", 0.3117, 0.3204, 0.677], ["O", 0.5594, 0.7084, 0.9424], ["Ti", 0.9158, 0.5151, 0.6888], ["O", 0.6014, 0.5491, 0.5895], ["O", 0.3156, 0.2605, 0.5115], ["O", 0.7793, 0.2489, 0.8939], ["O", 0.1507, 0.2962, 0.7367], ["Ti", 0.8075, 0.2833, 0.5573], ["O", 0.856, 0.8484, 0.778], ["Ti", 0.6066, 0.0972, 0.5213], ["O", 0.599, 0.1987, 0.788], ["O", 0.719, 0.7754, 0.7161], ["O", 0.1246, 0.1131, 0.4771], ["Ti", 0.2401, 0.24, 0.8515]]}, "definitions": "The barrier for holes is the channel's valence edge less the insulator's, and that for electrons is the insulator's conduction edge less the channel's. By our own rule, the glass's valence edge passes over one filled level for every 20 anions, which in oxides usually puts it 0.2 to 0.7 eV under the highest, and with nitrogen can put it further. Its conduction edge passes over up to as many empty levels that are spread over fewer than ten atoms.", "run_times": ["r²SCAN and HSE06 on the channel's crystal in our DFT code (8 atoms): 91 s on 16 vCPUs (AMD EPYC).", "melt, quench and vibrations of the glass with PET-MAD, 6 runs (105 atoms): 1,273 to 3,228 s each on 4 vCPUs (AMD EPYC, Intel Xeon).", "r²SCAN relaxation of the glass in our DFT code, 6 runs (105 atoms): 143 to 1,404 s each on 16 vCPUs (AMD EPYC, Intel Xeon).", "levels of the glass in our DFT code, once with HSE06 and twice with dielectric-dependent PBE0, 6 runs (105 atoms): 282 to 732 s each on 16 vCPUs (AMD EPYC).", "melt and quench of the insulator on the channel with PET-MAD, 10 runs (244 atoms): 607 to 1,477 s each on 16 vCPUs (AMD EPYC, Intel Xeon).", "r²SCAN relaxation of the stack in our DFT code, 10 runs (244 atoms): 222 to 754 s each on 16 vCPUs (AMD EPYC, Intel Xeon)."]}